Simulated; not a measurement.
{"formula": "PtVTe4", "space_group": "P2/m", "property": "orbital make-up of the electronic states", "method": {"name": "r²SCAN+rVV10, with Löwdin's projections of the states", "program": "our DFT code", "known_error": "In our tests on 61 crystals, our DFT code and VASP agreed within 0.05 eV on a centre and 1 point on a share nine times in ten, but another choice of orbitals often changes a share by 10 to 60% of itself, and typically moves a centre by 0.1 eV, or by 0.3 for an early metal's d and 0.7 for a metal's p."}, "notes": ["Our DFT code projects the states on free atoms' orbitals, made orthogonal by Löwdin's method, and our own script averages over energy, so counts and shares are approximate.", "A shell's centre is the mean energy of the middle 80% of its filled states, over all its element's atoms, and its marks are the means around their 10% and 90% points. Its count includes its share of the bonds, so a formally empty shell has one too.", "Energies are from the Fermi level, and states are counted down to −12 eV, or −17 for V 3d, Te 5s and Te 5p. A shell may have gaps between its marks, so its centre is a mean and needn't be a level. Weight in a distant band can pull a mark far out, and the centre too.", "Densities of states are of both spins, and are converged to about 5%, except beside narrow peaks and in dips. Those at the Fermi level are averaged over about 0.1 eV, so beside a steep edge they take in its tail.", "The rest of the states lies in shells that aren't named, such as most elements' outer s, or in no orbital, as between the atoms. Most metals' empty p shells aren't projected on, so their neighbours' counts and shares take in part of that weight.", "These states are calculated without spin–orbit coupling, which would split Pt 5d and Te 5p.", "The remaining notes are on the crystal's structure and ground state.", "r²SCAN+rVV10 can give a metal moments that are too large, or that the real one lacks, and can choose the wrong order."], "structure": {"cell": {"a": 5.763, "b": 3.868, "c": 6.973, "beta": 90.75}, "sites": [["Pt", "1a", 0, 0, 0], ["V", "1f", 0, 0.5, 0.5], ["Te", "2m", 0.2628, 0, 0.3272], ["Te", "2n", 0.249, 0.5, 0.8355]], "relaxed_in": "r²SCAN+rVV10", "starting_structure": "a calculated one from the Alexandria database"}, "values": {"filled_shells": {"Pt 5d": {"electrons_per_atom": 8.9, "centre_eV": -3.92, "lower_mark_eV": -5.6, "upper_mark_eV": -1.9}, "V 3d": {"electrons_per_atom": 3.8, "centre_eV": -1.42, "lower_mark_eV": -3.9, "upper_mark_eV": -0.3}, "Te 5s": {"electrons_per_atom": 1.9, "centre_eV": -11.36, "lower_mark_eV": -12.4, "upper_mark_eV": -7.5}, "Te 5p": {"electrons_per_atom": 4.2, "centre_eV": -2.96, "lower_mark_eV": -5.4, "upper_mark_eV": -0.7}}, "states_at_the_fermi_level_per_eV_per_atom": 0.4, "mean_states_per_eV_per_atom_in_ranges_from_the_fermi_level": {"−1.5 to 0 eV": 0.77, "−0.3 to 0 eV": 0.54, "0 to 0.3 eV": 0.35, "0 to 1.5 eV": 0.42}, "shares_at_the_fermi_level_percent": {"Te 5p": 65, "V 3d": 24, "Pt 5d": 6, "Te 5s": 2, "the rest": 4}, "states_at_the_fermi_level_per_eV_per_atom_of_its_element": {"Pt 5d": 0.13, "V 3d": 0.58, "Te 5s": 0.01, "Te 5p": 0.38}}, "ground_state": {"method": "r²SCAN+rVV10", "program": "our DFT code", "energy_above_hull_meV_per_atom": 84, "magnetic_order": "antiferromagnetic"}, "notes_on_the_results": {"notes": ["Within 1.5 eV of the Fermi level the density of states, per eV and atom and averaged over about 0.1 eV, is highest (1.00) at −0.55 eV. Within 1.5 eV of the Fermi level it is lowest (0.23) at +0.95 eV."]}, "run_times": {"this_property": ["Our DFT code, r²SCAN+rVV10 single point with density of states (12 atoms, 144 k-points, 1,088-point k-mesh for the density of states, spin-polarised): 1.9 min on 16 vCPUs (AMD EPYC)."]}}